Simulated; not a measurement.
{"formula": "Mg3HgSe4", "space_group": "P-43m", "property": "surface energy and band edges", "of": {"face": "(1 1 0)", "terminations": ["MgHgSe2, with Mg2Se2 at 2.11 Å beneath it as cut", "Mg2Se2, with MgHgSe2 at 2.11 Å beneath it as cut"]}, "method": {"name": "r²SCAN+rVV10 on a slab, with HSE06 for the band edges that are marked so", "program": "dft", "known_error": "In our tests on ten faces, ionisation energies were on average 0.4 eV off in HSE06 and 0.8 in r²SCAN, and up to 1.1 and 1.7 too low (MgO), and seven faces' affinities 0.3 and 0.4 eV off on average, and up to 0.9 and 1.2; the surface energy is untested."}, "notes": ["The band edges are the crystal's own, and leave out the face's states in the gap, which either side may hold.", "The cut breaks 5.9 Mg–Se (2.56 Å) and 2.0 Hg–Se (2.67 Å) bonds per nm², for the two new faces together.", "The slab's two sides differ, so its energy and stress are their means, and any pair of numbers is in the order of the terminations.", "The slab is bare and stoichiometric. A learned potential (PET-OMat) chose its cut and starting positions, from which r²SCAN+rVV10 relaxed it, with its middle held. A reconstruction may have been missed.", "The remaining notes are on the crystal's structure and ground state.", "The gap in r²SCAN+rVV10 is typically 20 to 30% too narrow, by our tests.", "With spin–orbit coupling a gap in r²SCAN+rVV10 is usually too narrow, so it needn't be nearer the real one than the gap without."], "structure": {"cell": {"a": 5.979}, "sites": [["Mg", "3c", 0, 0.5, 0.5], ["Hg", "1a", 0, 0, 0], ["Se", "4e", 0.2575, 0.2575, 0.2575]], "relaxed_in": "r²SCAN+rVV10", "starting_structure": "a calculated one, made by putting other elements into a structure from the Materials Project or the Crystallography Open Database and relaxing it with the learned potential PET-OMat", "slab": {"atoms": 40, "thickness_A": 21.1, "surface_cell": {"a": 5.98, "b": 8.46, "gamma": 90.0}}}, "values": {"mean_surface_energy_J_per_m2": 0.55, "ionisation_energy_eV": [6.49, 6.21], "electron_affinity_eV": [4.65, 4.37], "ionisation_energy_hse06_eV": [6.77, 6.51], "electron_affinity_hse06_eV": [4.44, 4.18], "filled_surface_states_above_valence_top_eV": 0.15, "mean_tensile_surface_stress_averaged_over_directions_N_per_m": 0.2, "outer_atoms_move_out_from_slab_middle_A": [{"Mg": -0.47, "Hg": -0.51, "Se": 0.15}, {"Se": 0.2, "Mg": -0.44}]}, "ground_state": {"method": "r²SCAN+rVV10", "program": "dft", "energy_above_hull_meV_per_atom": 31, "magnetic_order": "none"}, "notes_on_the_results": {"notes": ["The values leave out spin–orbit coupling, which takes the crystal's gap from 1.84 to 1.72 eV, and can move both band edges."]}, "run_times": {"this_property": ["The learned potential PET-OMat, first guess at the structure, which DFT may not use (8 atoms): 14 s on 4 vCPUs (AMD EPYC).", "The learned potential PET-OMat, screening and relaxations of candidate slabs, 3 runs (at most 128 atoms): from 76 s (1 face) to 4.5 min (9 faces) on 16 vCPUs (AMD EPYC), summing to 7.5 min.", "r²SCAN+rVV10 single point, 9 runs (cell with vacuum): from 16 s (32 atoms, 3 k-points) to 49 s (48 atoms, 8 k-points) on 16 vCPUs (AMD EPYC), summing to 4.1 min.", "r²SCAN+rVV10 single point, 3 runs (24 atoms, cell with vacuum): from 25 s (9 k-points) to 35 s (16 k-points) on 4 vCPUs (AMD EPYC), summing to 89 s.", "r²SCAN+rVV10 single point, 3 runs (8 atoms): from 6 s to 17 s (both of those: 72 k-points) on 4 vCPUs, summing to 37 s.", "r²SCAN+rVV10 relaxation in a fixed cell, 6 runs (cell with vacuum): from 11 s (24 atoms, 9 k-points, 5 steps) to 69 s (48 atoms, 6 k-points, 6 steps) on 16 vCPUs (AMD EPYC), summing to 3.3 min.", "r²SCAN+rVV10 single point with band energies, 3 runs (cell with vacuum): from 39 s (32 atoms, 16 k-points, bands at 24 k-points) to 1.7 min (48 atoms, 8 k-points, bands at 22 k-points) on 16 vCPUs (AMD EPYC), summing to 3.4 min.", "r²SCAN+rVV10 single point with band energies, 2 runs (8 atoms, bands at 1 k-point): 7 s (32 k-points) and 8 s (54 k-points) on 4 vCPUs (AMD EPYC).", "HSE06 single point, 4 runs: from 12 s (8 atoms, 54 k-points) to 89 s (32 atoms, 3 k-points, cell with vacuum) on 16 vCPUs (AMD EPYC), summing to 3.6 min.", "Together these used 6.0 vCPU-hours.", "These runs were for 3 cuts of its faces together."]}}